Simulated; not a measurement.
{"formula": "CaTiWO6", "space_group": "P-31c", "property": "Seebeck coefficient against doping and temperature", "of": {"carriers": "electrons"}, "method": {"name": "Boltzmann equation at a constant relaxation time, on r²SCAN's bands with spin–orbit coupling", "program": "The DFT code and BoltzTraP2 26.3.1", "known_error": "In our only tests with gaps over 1 eV in r²SCAN, on three oxides and TiCoSb, whose gaps reach 2.2 eV, it fell short of all 14 measured coefficients, typically by a third. Our checks add no k-points between the lines that a note describes, so a value can occasionally be off by several times what they show, above all where many bands cross near an edge, as in a supercell."}, "notes": ["Each mass is that of one parabolic band with as many electrons and the same conductivity or Seebeck coefficient.", "The values without an axis are for grains of all orientations side by side.", "While one sign of carrier conducts, the coefficient depends on how the relaxation time changes with energy, and not on its length. The second set of values has scattering in proportion to the density of states, which in doped crystals missed measurements by more, nearly always falling short, and sometimes had the wrong sign.", "Doping only moves the Fermi level in the static crystal's bands, which is crude at 10²¹ per cm³. Phonon drag and polarons are left out, and whether the crystal can be so doped or so heated isn't calculated.", "The remaining notes are on the crystal's structure and ground state.", "In a wide-gap oxide of Ti, V, Nb, Ta, Mo or W, the gap in r²SCAN is typically 0 to 15% below the measured edge of absorption, by our tests."], "caution": "Some of these results are doubtful; see the notes after them.", "structure": {"cell": {"a": 5.125, "c": 9.985}, "sites": [["Ca", "2b", 0, 0, 0], ["Ti", "2c", "1/3", "2/3", 0.25], ["W", "2d", "2/3", "1/3", 0.25], ["O", "12i", 0.0057, 0.3752, 0.6435]], "relaxed_in": "r²SCAN", "starting_structure": "a calculated one from the Alexandria database"}, "values": {"net_doping_per_cm3": [1e+18, 1e+19, 1e+20, 1e+21], "seebeck_coefficient_microvolt_per_K": {"300 K": [-823, -624, -427, -239], "600 K": [-903, -704, -506, -309], "900 K": [-926, -728, -529, -330]}, "seebeck_coefficient_with_scattering_by_density_of_states_microvolt_per_K": {"300 K": [-804, -605, -409, -233], "600 K": [-891, -692, -494, -297], "900 K": [-912, -713, -515, -316]}, "seebeck_coefficient_by_axis_microvolt_per_K": {"a": {"300 K": [-828, -629, -432, -244], "600 K": [-905, -707, -508, -311], "900 K": [-927, -729, -530, -331]}, "c": {"300 K": [-773, -575, -377, -185], "600 K": [-864, -665, -467, -272], "900 K": [-907, -708, -510, -313]}}, "conductivity_over_relaxation_time_1e18_per_ohm_m_s": {"300 K": [0.0011, 0.011, 0.11, 1.0], "600 K": [0.00096, 0.0096, 0.096, 0.95], "900 K": [0.00093, 0.0093, 0.093, 0.92]}, "conductivity_over_relaxation_time_by_axis_1e18_per_ohm_m_s": {"a": {"300 K": [0.0015, 0.015, 0.15, 1.4], "600 K": [0.0014, 0.014, 0.14, 1.3], "900 K": [0.0013, 0.013, 0.13, 1.3]}, "c": {"300 K": [0.00031, 0.0031, 0.03, 0.25], "600 K": [0.00017, 0.0017, 0.017, 0.16], "900 K": [0.00015, 0.0015, 0.015, 0.14]}}, "fermi_level_above_the_conduction_band_bottom_eV": {"300 K": [-0.2, -0.14, -0.08, -0.01], "600 K": [-0.44, -0.32, -0.2, -0.07], "900 K": [-0.69, -0.51, -0.33, -0.15]}, "conductivity_mass_in_electron_masses": {"300 K": [25, 25, 25, 28], "600 K": [29, 29, 29, 30], "900 K": [30, 30, 30, 31]}, "seebeck_mass_in_electron_masses": {"300 K": [13, 13, 13, 13], "600 K": [12, 12, 12, 12], "900 K": [9.5, 9.5, 9.5, 9.3]}, "highest_power_factor_over_relaxation_time_1e10_W_per_m_K2_s": {"300 K": 5.7, "600 K": 9.1, "900 K": 10}, "doping_at_that_power_factor_per_cm3": {"300 K": 1e+21, "600 K": 1e+21, "900 K": 1e+21}, "seebeck_coefficient_at_that_power_factor_microvolt_per_K": {"300 K": -239, "600 K": -309, "900 K": -330}, "gap_of_these_bands_eV": 3.68}, "ground_state": {"method": "r²SCAN", "program": "dft", "energy_above_hull_meV_per_atom": 52, "magnetic_order": "none"}, "notes_on_the_results": {"notes": ["The electrons are so heavy that they may hop rather than move in bands, which the calculation assumes.", "The bands have a gap of 3.68 eV, against a gap of 3.77 eV without spin–orbit coupling.", "Within 0.3 eV of their bottom, the conduction bands have minima at M (3 valleys), at L (3 valleys, 0.04 eV higher), at Γ (one valley, 0.07 eV higher), at M (3 valleys, 0.16 eV higher) and further off at other points. Valleys with a barrier of under 15 meV between them count as one. Where two bands cross, the interpolation can make the crossing look like a valley.", "The sums count the calculated bands' states within 1.2 eV of the band edges, with BoltzTraP2's limit on the Fermi function's argument (fd._FD_XMAX) set to 60. For the second set, our script finds the mean squared velocity at each energy in bins of 0.005 meV, on up to eight randomly shifted k-meshes.", "BoltzTraP2 interpolated the bands from 264 k-points that symmetry leaves distinct, and misses further points near the edges by about 1 meV. The crystal's lattice planes lie up to 10.0 Å apart, so each k-point near a band edge was put on a line of 16 across the zone, at right angles to those planes. As a check, the sums were repeated with lines of half as many, and with a Fourier series that is smoother from one line to the next, each time with other random shifts. That changes the given tables of Seebeck coefficients and conductivities by 3% or less, with a coefficient's size taken as at least 86 μV/K and at most 500.", "The highest power factor is sought among the dopings of 10¹⁷ to 10²¹ per cm³ that give the coefficient the carriers' own sign, and leave the Fermi level within 0.5 eV of the gap. At 300, 600 and 900 K it is still rising at one of those limits."]}, "run_times": {"this_property": ["r²SCAN+SOC single point with band energies, 2 runs (18 atoms, 48 k-points): 14 s (bands at 35 k-points) and 18 s (bands at 66 k-points) on 16 vCPUs (AMD EPYC).", "r²SCAN+SOC single point with band energies (18 atoms, 48 k-points, bands at 201 k-points): 2.2 min on 16 vCPUs (Intel Xeon).", "BoltzTraP2, band interpolation and Boltzmann transport, 3 runs (18 atoms, 26 bands): from 36 s (136 irreducible k-points) to 48 s (264 irreducible k-points) on 4 vCPUs (AMD EPYC), summing to 2.1 min.", "BoltzTraP2, band interpolation and search for valleys (18 atoms, 26 bands, 69 irreducible k-points): 2 s on 4 vCPUs (AMD EPYC).", "Together these used 53 vCPU-minutes."]}}